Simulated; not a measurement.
{"formula": "Cs2SnCl6", "space_group": "Fm-3m", "property": "electric field gradients and quadrupole couplings", "method": {"name": "r²SCAN+rVV10", "program": "dft", "known_error": "In our tests on 74 crystals, 83 quadrupole couplings of various elements lay typically 10% from the measured ones, and within 25% four times in five, though small ones can be far off."}, "notes": ["The gradients are for atoms at rest. Vzz is the tensor's principal value of largest size. A coupling is the size of eQVzz/h, for the isotope's tabulated quadrupole moment Q (Stone, IAEA, INDC(NDS)-0833, 2021).", "Spin–orbit coupling is left out, which can move the gradients at and beside Sn. In our tests it moved some heavy elements' by next to nothing, and Bi's in Bi₂Se₃ by over half.", "The remaining notes are on the crystal's structure and ground state.", "The gap of a halide in r²SCAN+rVV10 is typically 25 to 35% too narrow, by our tests."], "values": {"sites": {"Cs": {"Vzz_1e21_V_per_m2": 0.0}, "Sn": {"Vzz_1e21_V_per_m2": 0.0}, "Cl": {"Vzz_1e21_V_per_m2": 16.3, "asymmetry": 0.0, "Vzz_axis": "along ⟨100⟩ (towards a neighbouring Sn)", "isotope": "35Cl", "quadrupole_coupling_size_MHz": 32.3, "highest_NQR_line_MHz": 16.1}}}, "structure": {"cell": {"a": 10.284}, "sites": [["Cs", "8c", 0.25, 0.25, 0.25], ["Sn", "4a", 0, 0, 0], ["Cl", "24e", 0.2384, 0, 0]], "relaxed_in": "r²SCAN+rVV10", "starting_structure": "a measured one from the Crystallography Open Database"}, "ground_state": {"method": "r²SCAN+rVV10", "program": "dft", "energy_above_hull_meV_per_atom": 0, "magnetic_order": "none"}, "notes_on_the_results": {"notes": ["Among the atoms of Cl, Vzz lies along 3 different directions.", "By Löwdin's projections, Cl's p orbital along the axis of Vzz holds 1.62 electrons, and the two across it 1.88 each on average. These counts move charge from anions to cations, so they compare only between sites with like neighbours, and to about 0.03 electron. In our tests such counts followed large changes of a gradient, but not always those of about 10%."]}, "run_times": {"this_property": ["r²SCAN+rVV10 single point with electric field gradients (9 atoms, 5×5×5 k-mesh): 9 s on 4 vCPUs (AMD EPYC).", "r²SCAN+rVV10 single point (9 atoms, 5×5×5 k-mesh): 9 s on 4 vCPUs (AMD EPYC).", "Together these used 72 vCPU-seconds."]}}